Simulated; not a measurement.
{"series": "GaN with 12 Sr on cation sites and 12 X on cation sites, in a cell of 48 formula units, stress-free", "what_changes": "the element X", "about": "These values are gathered from the members' own records, and the series may have further members that aren't given here. A pair of members is compared in the methods that have both. The methods disagree on it if two put it in opposite orders, each by more than any stated margin, and it's otherwise too close to tell if one is within that margin. Signs are counted likewise. A percentage is null where the mean size is within the margin. Agreement between methods doesn't show that they're right.", "quantities": [{"quantity": "the wurtzite phase's gap, in eV", "methods_and_checks": ["DFT, from structures that the learned potential PET-MAD proposed. Each semilocal functional has its own relaxations, and any other method is a single point on those of r²SCAN+rVV10. The gap counts a defect's level. The nearest checks against measurements follow. The HSE06 gap, against AlScN, AlBN, AlYN and ZnMgO films: 12% off on 13 values (mark 10%); the changes are 39% off; 7 of 8 go the right way. This missed our marks."], "members": [{"member": "Ti", "r²SCAN+rVV10": 1.68, "r²SCAN": 1.69, "PBEsol": 1.38, "LDA": 1.39, "HSE06": 2.5}, {"member": "Zr", "r²SCAN+rVV10": 1.56, "r²SCAN": 1.57, "PBEsol": 1.19, "LDA": 1.28, "HSE06": 2.28}, {"member": "Hf", "r²SCAN+rVV10": 1.31, "r²SCAN": 1.32, "PBEsol": 0.95, "LDA": 1.07, "HSE06": 2.05}, {"member": "Si", "r²SCAN+rVV10": 1.17, "r²SCAN": 1.17, "PBEsol": 0.81, "LDA": 0.95, "HSE06": 2.0}, {"member": "Ge", "r²SCAN+rVV10": 0.52, "r²SCAN": 0.53, "PBEsol": 0.21, "LDA": 0.34, "HSE06": 1.33}, {"member": "Sn", "note": "Its own record lists a doubt. In r²SCAN+rVV10 the wurtzite phase has almost no gap, for which the run's four k-points are few.", "r²SCAN+rVV10": 0.03, "r²SCAN": 0.04, "PBEsol": 0.0, "LDA": 0.01, "HSE06": 0.65}], "agreement": {"margin": 0.03, "all methods": {"on_each_member's_sign": {"agree": 5, "disagree": 0, "too_close_to_tell": 1}, "on_each_pair's_order": {"agree": 15, "disagree": 0}}, "r²SCAN against r²SCAN+rVV10": {"on_each_member's_sign": {"agree": 5, "disagree": 0, "too_close_to_tell": 1}, "on_each_pair's_order": {"agree": 15, "disagree": 0}, "mean_difference": 0.00833, "mean_absolute_difference_as_percent_of_the_mean_size": 0.8, "mean_absolute_difference_in_changes_between_members_as_percent_of_their_mean_size": 0.4}, "PBEsol against r²SCAN+rVV10": {"on_each_member's_sign": {"agree": 5, "disagree": 0, "too_close_to_tell": 1}, "on_each_pair's_order": {"agree": 15, "disagree": 0}, "mean_difference": -0.288, "mean_absolute_difference_as_percent_of_the_mean_size": 27.6, "mean_absolute_difference_in_changes_between_members_as_percent_of_their_mean_size": 16.8}, "LDA against r²SCAN+rVV10": {"on_each_member's_sign": {"agree": 5, "disagree": 0, "too_close_to_tell": 1}, "on_each_pair's_order": {"agree": 15, "disagree": 0}, "mean_difference": -0.205, "mean_absolute_difference_as_percent_of_the_mean_size": 19.6, "mean_absolute_difference_in_changes_between_members_as_percent_of_their_mean_size": 14.5}, "HSE06 against r²SCAN+rVV10": {"on_each_member's_sign": {"agree": 5, "disagree": 0, "too_close_to_tell": 1}, "on_each_pair's_order": {"agree": 15, "disagree": 0}, "mean_difference": 0.757, "mean_absolute_difference_as_percent_of_the_mean_size": 72.4, "mean_absolute_difference_in_changes_between_members_as_percent_of_their_mean_size": 12.3}}}, {"quantity": "the barrier to uniform reversal by the layered hexagonal structure, in meV per formula unit", "methods_and_checks": ["DFT, from structures that the learned potential PET-MAD proposed. Each semilocal functional has its own relaxations, and any other method is a single point on those of r²SCAN+rVV10. A barrier is its top over the starting state, so it leaves out the larger climb from any lower structure on the way. Barriers have no measured values. The nearest checks against measurements follow, for r²SCAN+rVV10. The steepest slope of a uniform reversal's energy against its polarisation, in stress-free cells, against alloy films' coercive fields: 4.0 times as large on 9 values (mark 50%). This missed our marks. In clamped AlScN it's 6 times. Films switch by nuclei and moving walls. That slope's relative changes, against those of coercive fields: the changes are 39% off; 12 of 14 go the right way. This met our marks."], "members": [{"member": "Ti", "note": "No value, as the reversed state had 1 of its 24 columns turn back."}, {"member": "Zr", "note": "Its own record lists a doubt. In r²SCAN, the reversed state of the route by the layered hexagonal structure had 1 of its 24 columns turn back.", "r²SCAN+rVV10": 196.6, "PBEsol": 173.5, "LDA": 176.5, "HSE06": 196.2}, {"member": "Hf", "r²SCAN+rVV10": 193.2, "r²SCAN": 200.2, "PBEsol": 173.5, "LDA": 176.1, "HSE06": 195.5}, {"member": "Si", "r²SCAN+rVV10": 362.6, "r²SCAN": 359.8, "PBEsol": 328.3, "LDA": 342.2, "HSE06": 361.0}, {"member": "Ge", "note": "No value, as the reversed state had 1 of its 24 columns turn back."}, {"member": "Sn", "note": "Its own record lists a doubt. In r²SCAN+rVV10 the wurtzite phase has almost no gap, for which the run's four k-points are few. In the top of the route by the layered hexagonal structure the DFT code warned of no_initial_moments. In r²SCAN+rVV10 the top of the route by the layered hexagonal structure has almost no gap, for which the run's four k-points are few.", "r²SCAN+rVV10": 277.4, "r²SCAN": 280.9, "PBEsol": 255.0, "LDA": 263.3, "HSE06": 289.4}], "agreement": {"margin": 2.0, "all methods": {"on_each_member's_sign": {"agree": 4, "disagree": 0}, "on_each_pair's_order": {"agree": 5, "disagree": 0, "too_close_to_tell": 1}}, "PBEsol against r²SCAN+rVV10": {"on_each_member's_sign": {"agree": 4, "disagree": 0}, "on_each_pair's_order": {"agree": 5, "disagree": 0, "too_close_to_tell": 1}, "mean_difference": -24.9, "mean_absolute_difference_as_percent_of_the_mean_size": 9.7, "mean_absolute_difference_in_changes_between_members_as_percent_of_their_mean_size": 7.6}, "LDA against r²SCAN+rVV10": {"on_each_member's_sign": {"agree": 4, "disagree": 0}, "on_each_pair's_order": {"agree": 5, "disagree": 0, "too_close_to_tell": 1}, "mean_difference": -17.9, "mean_absolute_difference_as_percent_of_the_mean_size": 7.0, "mean_absolute_difference_in_changes_between_members_as_percent_of_their_mean_size": 3.7}, "HSE06 against r²SCAN+rVV10": {"on_each_member's_sign": {"agree": 4, "disagree": 0}, "on_each_pair's_order": {"agree": 5, "disagree": 0, "too_close_to_tell": 1}, "mean_difference": 3.07, "mean_absolute_difference_as_percent_of_the_mean_size": 1.6, "mean_absolute_difference_in_changes_between_members_as_percent_of_their_mean_size": 7.4}, "r²SCAN against r²SCAN+rVV10": {"on_each_member's_sign": {"agree": 3, "disagree": 0}, "on_each_pair's_order": {"agree": 3, "disagree": 0}, "mean_difference": 2.57, "mean_absolute_difference_as_percent_of_the_mean_size": 1.6, "mean_absolute_difference_in_changes_between_members_as_percent_of_their_mean_size": 5.8}}}, {"quantity": "the barrier on the lowest free path found, in meV per formula unit", "methods_and_checks": ["DFT, from structures that the learned potential PET-MAD proposed. Each semilocal functional has its own relaxations, and any other method is a single point on those of r²SCAN+rVV10. A barrier is its top over the starting state, so it leaves out the larger climb from any lower structure on the way. On a free path the rows of atoms needn't reverse in step, so its barrier depends on the cell's size. The main method is r²SCAN+rVV10. The other methods have only the saddle that is highest in the main one. Barriers have no measured values. The nearest checks against measurements follow, for r²SCAN+rVV10. The steepest slope of a uniform reversal's energy against its polarisation, in stress-free cells, against alloy films' coercive fields: 4.0 times as large on 9 values (mark 50%). This missed our marks. In clamped AlScN it's 6 times. Films switch by nuclei and moving walls. That slope's relative changes, against those of coercive fields: the changes are 39% off; 12 of 14 go the right way. This met our marks."], "members": [{"member": "Ti", "note": "No value, for a reason that its own record gives."}, {"member": "Zr", "r²SCAN+rVV10": 26.8, "r²SCAN": 23.2, "PBEsol": 24.6, "LDA": 26.9, "HSE06": 19.9}, {"member": "Hf", "note": "Its own record lists a doubt. r²SCAN+rVV10 found no saddle near the free path's top, which was only relaxed across PET-MAD's path, and wasn't relaxed in other functionals.", "r²SCAN+rVV10": 37.4, "HSE06": 36.9}, {"member": "Si", "note": "Its own record lists a doubt. r²SCAN+rVV10 found no saddle near the free path's top, which was only relaxed across PET-MAD's path, and wasn't relaxed in other functionals. The free path's top lies at 3.71 eV a cell in PET-MAD and 1.17 in r²SCAN+rVV10, where an atom has moved 1.82 Å from the path. So the search is a poor guide here, and it wasn't tested that this saddle still joins the two states.", "r²SCAN+rVV10": 24.4, "HSE06": 17.9}, {"member": "Ge", "note": "No value, for a reason that its own record gives."}, {"member": "Sn", "note": "Its own record lists a doubt. In r²SCAN+rVV10 the wurtzite phase has almost no gap, for which the run's four k-points are few.", "r²SCAN+rVV10": 41.2, "r²SCAN": 37.3, "PBEsol": 42.6, "LDA": 47.0, "HSE06": 35.0}], "agreement": {"margin": 2.0, "all methods": {"on_each_member's_sign": {"agree": 4, "disagree": 0}, "on_each_pair's_order": {"agree": 4, "disagree": 0, "too_close_to_tell": 2}}, "HSE06 against r²SCAN+rVV10": {"on_each_member's_sign": {"agree": 4, "disagree": 0}, "on_each_pair's_order": {"agree": 4, "disagree": 0, "too_close_to_tell": 2}, "mean_difference": -5.03, "mean_absolute_difference_as_percent_of_the_mean_size": 15.5, "mean_absolute_difference_in_changes_between_members_as_percent_of_their_mean_size": 32.0}, "r²SCAN against r²SCAN+rVV10": {"on_each_member's_sign": {"agree": 2, "disagree": 0}, "on_each_pair's_order": {"agree": 1, "disagree": 0}, "mean_difference": -3.75, "mean_absolute_difference_as_percent_of_the_mean_size": 11.0, "mean_absolute_difference_in_changes_between_members_as_percent_of_their_mean_size": 2.1}, "PBEsol against r²SCAN+rVV10": {"on_each_member's_sign": {"agree": 2, "disagree": 0}, "on_each_pair's_order": {"agree": 1, "disagree": 0}, "mean_difference": -0.4, "mean_absolute_difference_as_percent_of_the_mean_size": 5.3, "mean_absolute_difference_in_changes_between_members_as_percent_of_their_mean_size": 25.0}, "LDA against r²SCAN+rVV10": {"on_each_member's_sign": {"agree": 2, "disagree": 0}, "on_each_pair's_order": {"agree": 1, "disagree": 0}, "mean_difference": 2.95, "mean_absolute_difference_as_percent_of_the_mean_size": 8.7, "mean_absolute_difference_in_changes_between_members_as_percent_of_their_mean_size": 39.6}}}, {"quantity": "the polarisation that reverses by the layered hexagonal structure, in μC/cm²", "methods_and_checks": ["DFT, from structures that the learned potential PET-MAD proposed. Each semilocal functional has its own relaxations, and any other method is a single point on those of r²SCAN+rVV10. The nearest checks against measurements follow, for r²SCAN+rVV10. The polarisation, against the remanent one of AlScN, AlBN, AlYN, AlGdN, GaScN and ZnMgO films: 7% off on 15 values (mark 10%); the changes are 37% off; 6 of 6 go the right way. This met our marks."], "members": [{"member": "Ti", "note": "No value, as the reversed state had 1 of its 24 columns turn back."}, {"member": "Zr", "note": "Its own record lists a doubt. In r²SCAN, the reversed state of the route by the layered hexagonal structure had 1 of its 24 columns turn back.", "r²SCAN+rVV10": 97.1, "PBEsol": 97.9, "LDA": 99.0}, {"member": "Hf", "r²SCAN+rVV10": 99.7, "r²SCAN": 99.7, "PBEsol": 100.2, "LDA": 101.7}, {"member": "Si", "r²SCAN+rVV10": 120.0, "r²SCAN": 119.3, "PBEsol": 119.2, "LDA": 121.4}, {"member": "Ge", "note": "No value, as the reversed state had 1 of its 24 columns turn back."}, {"member": "Sn", "note": "No value, for a reason that its own record gives."}], "agreement": {"margin": 0.3, "all methods": {"on_each_member's_sign": {"agree": 3, "disagree": 0}, "on_each_pair's_order": {"agree": 3, "disagree": 0}}, "PBEsol against r²SCAN+rVV10": {"on_each_member's_sign": {"agree": 3, "disagree": 0}, "on_each_pair's_order": {"agree": 3, "disagree": 0}, "mean_difference": 0.167, "mean_absolute_difference_as_percent_of_the_mean_size": 0.7, "mean_absolute_difference_in_changes_between_members_as_percent_of_their_mean_size": 7.0}, "LDA against r²SCAN+rVV10": {"on_each_member's_sign": {"agree": 3, "disagree": 0}, "on_each_pair's_order": {"agree": 3, "disagree": 0}, "mean_difference": 1.77, "mean_absolute_difference_as_percent_of_the_mean_size": 1.7, "mean_absolute_difference_in_changes_between_members_as_percent_of_their_mean_size": 2.6}, "r²SCAN against r²SCAN+rVV10": {"on_each_member's_sign": {"agree": 2, "disagree": 0}, "on_each_pair's_order": {"agree": 1, "disagree": 0}, "mean_difference": -0.35, "mean_absolute_difference_as_percent_of_the_mean_size": 0.3, "mean_absolute_difference_in_changes_between_members_as_percent_of_their_mean_size": 3.4}}}]}